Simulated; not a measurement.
{"series": "Capture at the (+1/0) level of In_Zn in wurtzite ZnO, alone and with a neighbouring defect", "what_changes": "the neighbour", "about": "These values are gathered from the members' own records, and the series may have further members that aren't given here. A pair of members is compared in the methods that have both. The methods disagree on it if two put it in opposite orders, each by more than any stated margin, and it's otherwise too close to tell if one is within that margin. Signs are counted likewise. A percentage is null where the mean size is within the margin. Agreement between methods doesn't show that they're right.", "quantities": [{"quantity": "the level above the valence band, in eV", "methods_and_checks": ["DFT, in supercells of 120 to 224 sites, with the screened hybrid HSE06, r²SCAN with 1/ε∞ of exact exchange (DD-r²SCAN), the middle-range hybrid HISS and plain r²SCAN. Each has its own band edges and its own curves, along the line between the two charges' minima. A small v is a vacancy. HSE06's levels passed their lab check, missing 55 measured ones, mostly in Si, Ge and GaN, by 0.13 eV on average (10% of the gap), while HISS's and r²SCAN's failed it. HSE06's differences within a host missed by 0.14 eV, nearly their own mean size, its only three in oxides were about 0.4 eV too shallow, and no gate oxide or silicon nitride was checked."], "members": [{"member": "In_Zn–v_Zn", "note": "Its own record has further notes. It's outside the gap in r²SCAN.", "HSE06": 0.44, "HISS": 0.97, "r²SCAN": -0.13}, {"member": "In_Zn–N_O", "note": "It's outside the gap in r²SCAN.", "HSE06": 0.6, "DD-r²SCAN": 1.12, "HISS": 1.14, "r²SCAN": -0.03}, {"member": "F_O–In_Zn", "note": "+1 is never the stable charge. Its own record has further notes. In F_O–In_Zn(0), F has left its site.", "HSE06": 2.34}, {"member": "Cu_Zn–In_Zn", "note": "Its own record has further notes.", "HSE06": 2.31, "DD-r²SCAN": 2.94, "HISS": 2.81, "r²SCAN": 1.2}, {"member": "Ag_Zn–In_Zn", "note": "Its own record has further notes.", "HSE06": 0.81, "DD-r²SCAN": 1.16, "HISS": 1.13, "r²SCAN": 0.18}]}, {"quantity": "the mean of the two charges' relaxation energies, in eV", "methods_and_checks": ["DFT, in supercells of 120 to 224 sites, with the screened hybrid HSE06, r²SCAN with 1/ε∞ of exact exchange (DD-r²SCAN), the middle-range hybrid HISS and plain r²SCAN. Each has its own band edges and its own curves, along the line between the two charges' minima. A small v is a vacancy. These missed their lab check: 20 in HSE06, mostly in GaN, were too large by 0.17 eV on average (53% of their mean), as an offset and not a factor, though changes within a host were good to 28%."], "members": [{"member": "In_Zn–v_Zn", "note": "Its own record has further notes.", "HSE06": 0.7, "DD-r²SCAN": 0.88, "r²SCAN": 0.23}, {"member": "In_Zn–N_O", "note": "r²SCAN's rests on an extended curve.", "HSE06": 0.7, "DD-r²SCAN": 0.81, "HISS": 0.94, "r²SCAN": 0.37}, {"member": "F_O–In_Zn", "note": "+1 is never the stable charge. Its own record has further notes. In F_O–In_Zn(0), F has left its site. HSE06's rests on an extended curve."}, {"member": "Cu_Zn–In_Zn", "note": "Its own record has further notes.", "DD-r²SCAN": 0.93, "r²SCAN": 0.59}, {"member": "Ag_Zn–In_Zn", "note": "Its own record has further notes. r²SCAN's rests on an extended curve.", "HSE06": 0.82, "DD-r²SCAN": 0.86, "r²SCAN": 0.59}]}, {"quantity": "the classical barrier to capturing an electron, in eV, where the level is in the gap and the curves give one under 2.5", "methods_and_checks": ["DFT, in supercells of 120 to 224 sites, with the screened hybrid HSE06, r²SCAN with 1/ε∞ of exact exchange (DD-r²SCAN), the middle-range hybrid HISS and plain r²SCAN. Each has its own band edges and its own curves, along the line between the two charges' minima. A small v is a vacancy. These missed their lab check: half of 16 in HSE06 were 0.12 to 2.3 eV where the measured activation energy is under 0.09, so a high one doesn't show that the real capture is slow."], "members": [{"member": "In_Zn–v_Zn", "note": "Its own record has further notes. HSE06's is 0.5 to 1.0, by where the extension begins. DD-r²SCAN's and HISS's rest on an extended curve. In HSE06 the range of the electron's barrier includes an extension from a point at which two orbitals seem to mix, which tends to be too high."}, {"member": "In_Zn–N_O"}, {"member": "F_O–In_Zn", "note": "+1 is never the stable charge. Its own record has further notes. In F_O–In_Zn(0), F has left its site. HSE06's rests on an extended curve."}, {"member": "Cu_Zn–In_Zn", "note": "Its own record has further notes.", "DD-r²SCAN": 0.06, "HISS": 0.02}, {"member": "Ag_Zn–In_Zn", "note": "Its own record has further notes."}]}, {"quantity": "the classical barrier to capturing a hole, in eV, where the level is in the gap and the curves give one under 2.5", "methods_and_checks": ["DFT, in supercells of 120 to 224 sites, with the screened hybrid HSE06, r²SCAN with 1/ε∞ of exact exchange (DD-r²SCAN), the middle-range hybrid HISS and plain r²SCAN. Each has its own band edges and its own curves, along the line between the two charges' minima. A small v is a vacancy. These missed their lab check: half of 16 in HSE06 were 0.12 to 2.3 eV where the measured activation energy is under 0.09, so a high one doesn't show that the real capture is slow."], "members": [{"member": "In_Zn–v_Zn", "note": "Its own record has further notes. DD-r²SCAN's and HISS's rest on an extended curve.", "HSE06": 0.02, "DD-r²SCAN": 0.01, "HISS": 0.0}, {"member": "In_Zn–N_O", "note": "DD-r²SCAN's and HISS's rest on an extended curve.", "HSE06": 0.0, "DD-r²SCAN": 0.08, "HISS": 0.04}, {"member": "F_O–In_Zn", "note": "+1 is never the stable charge. Its own record has further notes. In F_O–In_Zn(0), F has left its site."}, {"member": "Cu_Zn–In_Zn", "note": "Its own record has further notes. DD-r²SCAN's and r²SCAN's rest on an extended curve.", "r²SCAN": 0.09}, {"member": "Ag_Zn–In_Zn", "note": "Its own record has further notes. HSE06's, DD-r²SCAN's, HISS's and r²SCAN's rest on an extended curve.", "HSE06": 0.0, "DD-r²SCAN": 0.04, "HISS": 0.01, "r²SCAN": 0.07}]}]}